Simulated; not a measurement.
{"formula": "Ta2Rh3", "space_group": "Fdd2", "property": "Bader charges", "method": {"name": "r²SCAN, with Bader's analysis of the density", "program": "our DFT code", "known_error": "In our tests on over 100 crystals, our DFT code's and VASP's mean charges of an element differed by 0.01 e in the median, and by about 0.3 e at most, in perchlorates, where our DFT code's match a calculation with all the electrons."}, "notes": ["Sites are numbered by element in the order of the structure's list, and are given only where an element's atoms differ by 0.05 e or more.", "A Bader charge is not an oxidation state: in a salt it's usually smaller, and in an alloy it also counts how the atoms share the space.", "Our own script averages the atoms' charges, and gives any maximum of the density on a bond between two like atoms of a non-metal or metalloid to those atoms.", "Electrons between the atoms, as in an electride, count as an atom's unless the density has a maximum there.", "The values leave out spin–orbit coupling."], "structure": {"cell": {"a": 9.436, "b": 13.169, "c": 4.959}, "sites": [["Ta", "16b", 0.0409, 0.1955, 0], ["Rh", "8a", 0, 0, 0.0642], ["Rh", "16b", 0.0559, 0.1017, 0.5394]], "relaxed_in": "r²SCAN", "starting_structure": "a calculated one from the Alexandria database"}, "values": {"mean_charges_e": {"Ta": 1.36, "Rh": -0.91}, "charges_of_unlike_sites_e": {"Rh1": -0.97, "Rh2": -0.87}, "mean_basin_volumes_Å3": {"Ta": 13.2, "Rh": 16.9}}, "ground_state": {"method": "r²SCAN", "program": "our DFT code", "energy_above_hull_meV_per_atom": 73, "magnetic_order": "none"}, "run_times": {"this_property": ["Our DFT code, r²SCAN single point with Bader charges (10 atoms, 648 k-points): 2.1 min on 4 vCPUs (Intel Xeon)."]}}